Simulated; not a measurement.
{"formula": "Ba3Y2O6", "space_group": "I4/mmm", "property": "Bader charges", "method": {"name": "r²SCAN, with Bader's analysis of the density", "program": "our DFT code", "known_error": "In our tests on over 100 crystals, our DFT code's and VASP's mean charges of an element differed by 0.01 e in the median, and by about 0.3 e at most, in perchlorates, where our DFT code's match a calculation with all the electrons."}, "notes": ["A Bader charge is not an oxidation state: in a salt it's usually smaller, and in an alloy it also counts how the atoms share the space.", "Our own script averages the atoms' charges, and gives any maximum of the density on a bond between two like atoms of a non-metal or metalloid to those atoms.", "The remaining notes are on the crystal's structure and ground state.", "The gap in r²SCAN is typically 20 to 30% too narrow, by our tests."], "caution": "The crystal's structure or ground state is in some doubt; see the notes after the results.", "values": {"mean_charges_e": {"Ba": 1.53, "Y": 2.1, "O": -1.46}, "mean_basin_volumes_Å3": {"Ba": 25.2, "Y": 13.6, "O": 17.1}}, "structure": {"cell": {"a": 4.374, "c": 21.475}, "sites": [["Ba", "2a", 0, 0, 0], ["Ba", "4e", 0, 0, 0.1828], ["Y", "4e", 0, 0, 0.3987], ["O", "4e", 0, 0, 0.3001], ["O", "8g", 0, 0.5, 0.0826]], "relaxed_in": "r²SCAN", "starting_structure": "a calculated one from the Materials Project"}, "ground_state": {"method": "r²SCAN", "program": "our DFT code", "energy_above_hull_meV_per_atom": 48, "magnetic_order": "none"}, "notes_on_the_results": {"notes": ["The remaining notes are on the crystal's structure and ground state.", "Learned potentials relaxed some other structures of this formula and put them higher, and DFT didn't calculate them, so one may still be lower."]}, "run_times": {"this_property": ["Our DFT code, r²SCAN single point with Bader charges (11 atoms, 243 k-points): 9 s on 4 vCPUs (AMD EPYC)."]}}